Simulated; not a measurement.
{"formula": "Ca2Au3Zn4In", "space_group": "P-4m2", "property": "electric field gradients and quadrupole couplings", "method": {"name": "r²SCAN", "program": "dft", "known_error": "In our tests on 74 crystals, 83 quadrupole couplings of various elements lay typically 10% from the measured ones, and within 25% four times in five, though small ones can be far off."}, "notes": ["Spin–orbit coupling is left out, which can move the gradients at and beside Au and In. In our tests it moved some heavy elements' by next to nothing, and Bi's in Bi₂Se₃ by over half."], "caution": "Some of these results are doubtful; see the notes after them.", "values": {"sites": null}, "structure": {"cell": {"a": 4.225, "c": 11.408}, "sites": [["Ca", "2g", 0, 0.5, 0.2566], ["Au", "1a", 0, 0, 0], ["Au", "2g", 0, 0.5, 0.6345], ["Zn", "1c", 0.5, 0.5, 0.5], ["Zn", "1d", 0, 0, 0.5], ["Zn", "2g", 0, 0.5, 0.8545], ["In", "1b", 0.5, 0.5, 0]], "relaxed_in": "r²SCAN", "starting_structure": "a calculated one from the Alexandria database"}, "ground_state": {"method": "r²SCAN", "program": "dft", "energy_above_hull_meV_per_atom": 45, "magnetic_order": "none"}, "notes_on_the_results": {"notes": ["The gradients are for atoms at rest. Vzz is the tensor's principal value of largest size, in 10²¹ V/m², and η its asymmetry. C_Q is the size of eQVzz/h, for ¹⁹⁷Au, which has spin 3/2 and Q = +547 mb (Stone, IAEA, INDC(NDS)-0833, 2021). A site's number counts its element's sites in the structure's order. None is given as a value, since a gradient at Au didn't settle.", "The gradient at Au1 didn't settle, since its Vzz of about −1.39 changes by 0.42 on a coarser mesh of k-points.", "At Au2, Vzz = −13.4 along c (towards a neighbouring Zn) and η = 0.08, so ¹⁹⁷Au has C_Q = 177 MHz and its NQR line at 88.4 MHz. A coarser mesh of k-points changes it by 6%.", "By Löwdin's projections, Au2's d orbitals hold 9.75 electrons, and dxy + dx²−y² − (dxz + dyz)/2 − dz² is +0.01, with z along the axis of Vzz. These counts move charge from anions to cations, so they compare only between sites with like neighbours, and to about 0.03 electron. A positive imbalance makes Vzz more positive, but uneven p orbitals, which aren't counted, often outweigh it.", "Vzz at other sites: Ca +1.62, Zn1 −0.47, Zn2 −0.28, Zn3 −3.38, In −6.07. Vzz at Zn2 is unsure, since it changes much with the k-points.", "At another element's site that isn't called unsure, a coarser mesh of k-points may change the gradient by up to a quarter, or by 0.04 × 10²¹ V/m² where it is small."]}, "run_times": {"this_property": ["r²SCAN single point with electric field gradients, 2 runs (10 atoms, 800 eV cutoff): 46 s (968 k-points) and 77 s (1,960 k-points) on 16 vCPUs (AMD EPYC).", "r²SCAN single point (10 atoms, 432 k-points): 45 s on 4 vCPUs (AMD EPYC).", "Together these used 36 vCPU-minutes."]}}